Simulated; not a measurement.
{"formula": "KBaB5O9", "space_group": "P2_1/c", "property": "relaxed structure and ground state", "method": {"name": "RPBE", "program": "dft", "in_general": "The crystal is relaxed with density functional theory in a plane-wave PAW code, using RPBE, a GGA functional, with spin. DFT starts from a learned potential's guess (PET-MAD or PET-OMat) where that lies near the starting structure, and from the starting structure too where the guess goes far. A few collinear magnetic orders are tried wherever a moment survives, and the relaxation keeps the starting symmetry unless such an order lowers it. All this is at 0 K, for perfectly ordered crystals, without zero-point energy, spin–orbit coupling, a Hubbard U or long-range dispersion forces."}, "structure": {"cell": {"a": 6.817, "b": 14.962, "c": 8.853, "beta": 104.17}, "sites": [["K", "4e", 0.0285, 0.0843, 0.323], ["Ba", "4e", 0.4151, 0.7347, 0.4611], ["B", "4e", 0.0419, 0.1602, 0.8474], ["B", "4e", 0.0819, 0.238, 0.6026], ["B", "4e", 0.2974, 0.5665, 0.7241], ["B", "4e", 0.3298, 0.116, 0.727], ["B", "4e", 0.429, 0.5461, 0.1968], ["O", "4e", 0.0031, 0.1971, -0.0057], ["O", "4e", 0.0195, 0.7298, 0.7798], ["O", "4e", 0.0941, 0.5807, 0.6954], ["O", "4e", 0.2435, 0.1829, 0.5955], ["O", "4e", 0.2546, 0.1364, 0.8638], ["O", "4e", 0.2885, 0.0246, 0.6661], ["O", "4e", 0.3764, 0.633, 0.1812], ["O", "4e", 0.3627, 0.0216, 0.2519], ["O", "4e", 0.4407, 0.6344, 0.7307]], "relaxed_in": "RPBE", "starting_structure": "a measured one from the Crystallography Open Database", "before_relaxation": {"space_group": "P2_1/c", "cell": {"a": 6.668, "b": 14.511, "c": 8.419, "beta": 105.09}, "sites": [["K", "4e", 0.0321, 0.0855, 0.3367], ["Ba", "4e", 0.4094, 0.7298, 0.4426], ["B", "4e", 0.044, 0.1542, 0.8642], ["B", "4e", 0.084, 0.2439, 0.6209], ["B", "4e", 0.295, 0.5611, 0.7278], ["B", "4e", 0.335, 0.1143, 0.7321], ["B", "4e", 0.42, 0.5474, 0.1748], ["O", "4e", 0.0111, 0.1848, 0.0195], ["O", "4e", 0.0153, 0.7304, 0.7581], ["O", "4e", 0.0897, 0.5746, 0.6933], ["O", "4e", 0.2464, 0.1877, 0.6057], ["O", "4e", 0.2609, 0.1304, 0.878], ["O", "4e", 0.2828, 0.0259, 0.6571], ["O", "4e", 0.362, 0.6354, 0.1487], ["O", "4e", 0.3672, 0.0254, 0.271], ["O", "4e", 0.4356, 0.6317, 0.7207]]}}, "values": {"volume_Å3_per_atom": 13.68, "density_g_per_cm3": 2.84, "formation_energy_eV_per_atom": -2.427, "band_gap_eV": 4.99, "least_direct_gap_eV": 5.01, "magnetic_order": "none"}, "measured": ["Measured at an unlisted temperature: a = 6.668 Å, b = 14.511 Å, c = 8.419 Å and β = 105.09° (Mutailipu et al., Inorganic Chemistry, 2016; COD 4348978). The relaxed volume is 11.3% larger. In the measured cell, the relaxed fractional coordinates put every atom within 0.28 Å of its measured place."], "notes_on_the_results": {"notes": ["Relaxed KBaB₅O₉: space group P2_1/c, 64 atoms in the primitive cell, 13.68 Å³ per atom, 2.84 g/cm³", "Neighbours: K has 8 O at 2.68 to 3.33 Å [1 more O at 3.63 Å]. Ba has 8 O at 2.78 to 3.03 Å [distorted BaO₈ hexagonal bipyramid]. B1 and B4 have 4 O at 1.46 to 1.54 Å. B2, B3 and B5 have 3 O at 1.35 to 1.43 Å. O1 has 2 B at 1.38 and 1.50 Å (138° apart), 1 Ba at 3.03 Å and 1 K at 3.33 Å. O2 and O4 have 2 B at 1.39 to 1.54 Å (121° apart), 1 Ba at 2.78 to 2.83 Å and 1 K at 2.90 to 2.92 Å. O3 and O8 have 2 B at 1.36 to 1.50 Å (123 to 135° apart) and 1 K at 2.68 to 2.80 Å. O5 has 2 B at 1.46 and 1.47 Å (121° apart) and 1 Ba at 2.82 Å. O6 has 2 B at 1.41 and 1.47 Å (125° apart) and 2 K at 2.73 and 3.25 Å. O7 has 1 B at 1.35 Å, 2 Ba at 2.84 and 2.86 Å and 1 K at 2.85 Å. O9 has 2 B at 1.40 and 1.54 Å (122° apart) and 2 Ba at 2.79 and 2.86 Å. The shortest K–B distance is 3.13 Å and Ba–B 3.32 Å.", "Formation energy: −2.427 eV per atom, from bcc K (space group Im-3m), bcc Ba (space group Im-3m), α-rhombohedral B (space group R-3m) and O₂ molecules.", "Magnetism: no moments survive from a start with parallel spins.", "Band gap (RPBE): 4.99 eV, indirect, from the zone-boundary point k = (0.5, 0, 0) to Γ. The least direct gap is 5.01 eV, at Γ. Here k is in the reciprocal axes of the conventional cell."]}, "run_times": {"this_calculation": ["The learned potential PET-MAD, first guess at the structure, which DFT may not use (64 atoms): 30 s on 4 vCPUs (AMD EPYC).", "RPBE single point, 2 runs (64 atoms): 16 s (48 k-points) and 19 s (12 k-points, spin-polarised) on 16 vCPUs.", "RPBE relaxation (64 atoms, 12 k-points, 8 steps): 16 s on 16 vCPUs (AMD EPYC).", "RPBE single point with band energies, 2 runs (64 atoms, 12 k-points): 33 s (bands at 46 k-points) and 41 s (bands at 20 k-points) on 16 vCPUs (AMD EPYC).", "Together these used 35 vCPU-minutes."]}}